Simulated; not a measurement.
{"formula": "SmZn", "space_group": "Pm-3m", "property": "orbital make-up of the electronic states", "method": {"name": "r²SCAN, with Löwdin's projections of the states", "program": "our DFT code", "known_error": "In our tests on 61 crystals, our DFT code and VASP agreed within 0.05 eV on a centre and 1 point on a share nine times in ten, but another choice of orbitals often changes a share by 10 to 60% of itself, and typically moves a centre by 0.1 eV, or by 0.3 for an early metal's d and 0.7 for a metal's p."}, "notes": ["Our DFT code projects the states on free atoms' orbitals, made orthogonal by Löwdin's method, and our own script averages over energy, so counts and shares are approximate.", "A shell's centre is the mean energy of the middle 80% of its filled states, over all its element's atoms, and its marks are the means around their 10% and 90% points. Its count includes its share of the bonds, so a formally empty shell has one too.", "In our tests against measurement (in arXiv:1505.05245 and arXiv:2007.11150), r²SCAN put the d states of Zn and Cd 1.6 to 3.2 eV too high.", "Energies are from the Fermi level, and states are counted down to −17 eV. A shell may have gaps between its marks, so its centre is a mean and needn't be a level. Weight in a distant band can pull a mark far out, and the centre too.", "Densities of states are of both spins, and are converged to about 5%, except beside narrow peaks and in dips. Those at the Fermi level are averaged over about 0.1 eV, so beside a steep edge they take in its tail.", "The rest of the states lies in shells that aren't named, such as most elements' outer s, or in no orbital, as between the atoms. Most metals' empty p shells aren't projected on, so their neighbours' counts and shares take in part of that weight.", "The d shell of Sm is wide enough to take in part of the neighbours' states, so its weight in the filled states and at the Fermi level can be too high.", "The remaining notes are on the crystal's structure and ground state.", "Sm is calculated as trivalent, with its 4f electrons held in the core, so their moment and levels are left out. Its PAW file is pslibrary's, regenerated with an added f projector that was set by agreement with VASP."], "caution": "The crystal's structure or ground state is in some doubt; see the notes after the results.", "values": {"filled_shells": {"Sm 5d": {"electrons_per_atom": 2.7, "centre_eV": -1.66, "lower_mark_eV": -4.6, "upper_mark_eV": -0.2}, "Zn 3d": {"electrons_per_atom": 9.9, "centre_eV": -7.23, "lower_mark_eV": -7.3, "upper_mark_eV": -7.1}}, "states_at_the_fermi_level_per_eV_per_atom": 1.1, "mean_states_per_eV_per_atom_in_ranges_from_the_fermi_level": {"−1.5 to 0 eV": 0.73, "−0.3 to 0 eV": 0.87, "0 to 0.3 eV": 1.12, "0 to 1.5 eV": 0.71}, "shares_at_the_fermi_level_percent": {"Sm 5d": 78, "Zn 3d": 1, "the rest": 21}, "states_at_the_fermi_level_per_eV_per_atom_of_its_element": {"Sm 5d": 1.71, "Zn 3d": 0.024}}, "structure": {"cell": {"a": 3.619}, "sites": [["Sm", "1a", 0, 0, 0], ["Zn", "1b", 0.5, 0.5, 0.5]], "relaxed_in": "r²SCAN", "starting_structure": "a measured one from the Crystallography Open Database"}, "ground_state": {"method": "r²SCAN", "program": "our DFT code", "energy_above_hull_meV_per_atom": 0, "magnetic_order_without_4f_moments": "ferromagnetic", "kind_of_order_is_decided_in_this_method": false}, "notes_on_the_results": {"notes": ["Within 1.5 eV of the Fermi level the density of states, per eV and atom and averaged over about 0.1 eV, is highest (1.23) at +1.45 eV. Within 1.5 eV of the Fermi level it is lowest (0.17) at +0.75 eV.", "The remaining notes are on the crystal's structure and ground state.", "The magnetic order is undecided, since the lowest states are too close to rank with confidence. DFT often gives a metal weak moments, outside its 4f shells, that the real one lacks, so this one's may not be real."]}, "run_times": {"this_property": ["Our DFT code, r²SCAN single point with density of states (2 atoms, 10×10×10 k-mesh, 18×18×18 k-mesh for the density of states, spin-polarised): 17 s on 4 vCPUs (AMD EPYC)."]}}